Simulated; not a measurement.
{"material": "amorphous SiO₂/largely crystalline HfO₂ with an oxide layer of 75% Dy and 25% Rb", "family": "dipole layers between amorphous silica and largely crystalline hafnia", "design": {"dopant": "Rb", "codopant": "Dy", "share": 75}, "added_cations_1e14_per_cm2": {"Dy": 5.44, "Rb": 1.81}, "method": "Learned potentials made this structure. NEP89 quenched the two films, and PET-MAD relaxed them, and then, with every mass set to 25 u, melted the middle of the stack at 5000 K, held it at 3200 K for 4.5 ps, cooled it to 1400 K in 9 ps and then to 100 K, and relaxed it. r²SCAN in our DFT code at 500 eV (PAW, Γ point, dipole correction) then relaxed it for up to 12 steps, towards 0.12 eV/Å. Atoms tagged 0 stayed where the potentials put them, and those tagged 2 moved as one body. The undoped stacks' and crystalline oxides' values were calculated beforehand in our DFT code, with the same PAW files. A threshold shift is the vacuum step of a blank, which is the same stack with a layer of HfO₂, less this stack's. The learned potential is poor for open 4f shells, so it melted Y in place of Dy, and only the DFT relaxation tells the two apart. There Dy is trivalent, with its 4f electrons held in the core, so their levels are left out of the gap.", "check_against_measurements": "This method missed its check: for six elements, differences between mean shifts were 0.32 V off, where 0.25 was allowed and predicting no change gives 0.44. That supports a large change's direction, and not its size. The other quantities are unchecked. Measured with Dy alone, in other stacks: about −0.25 V from a 1 nm cap, of which an unknown share reached the interface (Van Elshocht et al., Journal of Vacuum Science and Technology B 27, 209, 2009). No measured shift was compared for Rb.", "limits": "There is no silicon channel, gate metal or fixed charge, and the layer was put at the interface by hand. The potentials have no explicit long-range electrostatics. PET-MAD's energies favour large dipoles more than r²SCAN's do, so it probably exaggerates differences between layers. The slab's free faces can set its gap. The melt's height is fixed by an assumed volume for each oxide, which the added thickness mostly repeats.", "note": "This is one small glass. Its step scatters from glass to glass by 0.6 to 1.2 V, depending on the layer, so only the mean of many is a prediction. A state's shares are as our DFT code divides it among the atoms, and another division would give other shares.", "caution": "Some of these results are doubtful; see the notes after them.", "zero_of_the_shifts": "The blank only adds HfO₂ to HfO₂, which should shift nothing, yet its vacuum step lies 0.26 ± 0.05 V from that of the stack with no layer, for an unknown cause. So the zero of these shifts is unsure by about that much, and those from the blank were mostly more negative than the measured ones.", "threshold_shift_of_all_cells_V": {"mean": -0.789, "standard_error": 0.092, "cells": 127, "mean_from_the_stack_with_no_layer": -0.521}, "r2SCAN": {"vacuum_step_hafnia_less_silica_eV": -1.112, "slab_gap_eV": 4.058, "highest_filled_state_shares": {"O": 0.96, "Si": 0.02, "Hf": 0.01, "Rb": 0.0, "Dy": 0.01}, "lowest_empty_state_shares": {"O": 0.4, "Si": 0.0, "Hf": 0.59, "Rb": 0.0, "Dy": 0.0}, "threshold_shift_V": -0.476, "largest_force_left_eV_per_angstrom": 0.093, "dopants": {"Dy": {"effective_coordination_number": 4.59, "oxygen_bond_angstrom": 2.221, "share_of_its_oxygens_on_Si": 0.68, "share_of_its_oxygens_on_Hf": 0.27}, "Rb": {"effective_coordination_number": 5.51, "oxygen_bond_angstrom": 2.879, "share_of_its_oxygens_on_Si": 0.31, "share_of_its_oxygens_on_Hf": 0.77}}, "Si_O_Si_bridges": 41, "oxygens_on_one_Si": 14, "O_O_bonds": 0}, "structure_from_the_learned_potentials": {"cell_angstrom": [10.5, 10.5, 29.0], "elements": "O Si O O Si O O O O O O O Si Si O O Si Si O O Si O O O O O O Si Si O Si Si O Si Si Si O Si O O O Si Si O O O O O Si Si O O Si Si O O O O O O Si O O O O Si O O O O Si O O O O Hf O O Hf O O O O O O O Hf O O O O O O Hf O O O O Hf O O O Hf Hf O O Hf Hf O O O O O O O O Hf O Hf O Hf Hf O Hf O Hf O Hf O Hf Hf O Hf O O Hf O Hf Hf O O Hf O Hf O O Rb O O Rb O Dy O O Dy O Dy O Dy Dy Dy O", "tags": "111010100010011100000100100111111011000101011111000100100001010010110010122222112211112221212122112212111122211111121222122221212111212122211211111111111111111111", "positions_angstrom": [[5.653, 4.442, 9.72], [2.527, 6.575, 11.012], [10.225, 4.088, 9.742], [10.174, 3.996, 5.155], [5.772, 4.65, 15.047], [6.128, 1.006, 5.632], [5.301, 1.549, 9.896], [4.032, 7.667, 8.256], [0.287, 7.834, 7.47], [8.171, 8.088, 7.82], [4.358, 9.764, 12.836], [9.475, 1.37, 5.546], [5.433, 10.312, 6.527], [4.105, 4.509, 9.37], [9.818, 8.799, 9.852], [0.247, 8.68, 12.209], [9.619, 8.668, 8.22], [2.504, 10.096, 6.788], [2.319, 4.42, 5.533], [2.261, 8.677, 5.986], [0.765, 8.012, 5.926], [6.994, 7.096, 9.896], [1.303, 0.606, 6.416], [10.314, 9.224, 5.315], [8.234, 7.976, 12.027], [5.412, 8.695, 6.209], [7.575, 3.194, 5.456], [3.497, 0.598, 13.242], [5.335, 9.281, 11.654], [3.466, 3.359, 10.367], [7.043, 6.95, 11.522], [7.808, 0.877, 11.411], [7.297, 2.202, 12.223], [4.936, 7.294, 6.952], [3.824, 1.794, 10.582], [10.426, 4.918, 11.144], [6.409, 2.52, 7.759], [6.594, 1.3, 8.82], [6.242, 6.45, 7.399], [3.556, 5.893, 9.987], [8.523, 5.543, 8.378], [9.67, 7.91, 11.307], [10.264, 0.127, 6.2], [7.884, 1.172, 9.77], [9.925, 4.074, 12.397], [3.106, 7.076, 12.371], [7.136, 3.774, 14.819], [5.738, 7.768, 12.104], [9.132, 2.937, 5.863], [0.816, 5.0, 5.787], [6.099, 10.469, 8.01], [2.149, 8.0, 10.156], [6.217, 2.586, 6.134], [9.75, 4.507, 8.252], [4.875, 4.081, 16.353], [9.269, 3.171, 7.467], [0.504, 5.069, 7.385], [4.152, 6.164, 6.075], [0.719, 6.55, 5.222], [4.504, 9.274, 10.251], [3.755, 4.588, 6.306], [2.546, 0.923, 10.292], [2.544, 9.824, 8.38], [3.454, 4.271, 7.87], [9.725, 6.372, 10.853], [7.463, 6.754, 8.392], [4.123, 1.757, 12.227], [9.326, 0.614, 11.97], [3.888, 0.28, 6.386], [4.923, 3.544, 5.807], [3.343, 8.695, 9.274], [9.679, 10.195, 7.662], [1.356, 0.754, 19.099], [2.7, 2.521, 21.825], [10.474, 2.513, 22.02], [4.104, 7.762, 22.315], [2.732, 0.764, 23.776], [7.983, 0.765, 23.777], [7.89, 2.284, 19.739], [3.876, 0.622, 20.136], [10.468, 6.009, 22.024], [7.978, 4.264, 23.791], [9.306, 10.085, 17.797], [3.815, 4.226, 20.213], [9.285, 0.828, 20.278], [10.374, 8.283, 15.302], [9.35, 4.26, 22.316], [2.728, 4.261, 23.786], [0.293, 0.758, 23.835], [2.309, 8.978, 17.789], [2.691, 6.007, 21.828], [8.859, 5.786, 18.0], [7.941, 6.007, 21.83], [7.887, 6.274, 19.642], [7.95, 2.523, 21.83], [10.474, 9.508, 22.016], [6.286, 2.838, 18.8], [9.19, 7.792, 20.222], [1.441, 2.512, 23.408], [7.98, 7.76, 23.781], [6.916, 8.315, 19.109], [5.539, 7.767, 23.845], [10.356, 1.146, 17.044], [8.511, 9.588, 19.548], [9.048, 2.499, 18.073], [6.882, 0.41, 19.594], [4.104, 4.264, 22.315], [6.692, 2.515, 23.412], [5.22, 9.512, 22.024], [5.914, 6.244, 15.254], [6.122, 5.7, 19.149], [1.056, 5.602, 17.736], [1.368, 7.51, 19.887], [8.868, 4.258, 20.115], [3.429, 5.635, 18.064], [0.289, 7.761, 23.84], [2.46, 4.348, 16.735], [5.544, 0.764, 23.838], [9.356, 7.758, 22.312], [5.536, 4.264, 23.844], [5.34, 9.616, 19.335], [4.109, 0.765, 22.312], [2.728, 7.76, 23.783], [6.688, 6.013, 23.416], [5.225, 2.516, 22.023], [5.009, 4.274, 18.474], [5.217, 6.015, 22.029], [2.172, 9.276, 19.723], [2.698, 9.511, 21.827], [2.25, 5.733, 19.688], [10.096, 4.263, 18.343], [4.805, 4.539, 13.712], [1.44, 9.508, 23.408], [4.869, 10.029, 17.498], [7.95, 9.511, 21.828], [2.529, 2.236, 19.684], [0.286, 4.259, 23.842], [9.36, 0.76, 22.31], [6.69, 9.512, 23.41], [3.984, 8.244, 20.065], [0.745, 3.163, 16.891], [1.436, 6.008, 23.412], [3.321, 2.84, 17.99], [3.236, 10.106, 16.296], [3.096, 8.472, 15.286], [3.843, 0.87, 14.792], [6.472, 1.485, 16.344], [6.679, 10.199, 11.566], [1.178, 3.973, 19.715], [7.803, 7.814, 16.202], [1.337, 0.287, 16.012], [4.047, 6.775, 14.169], [1.894, 0.339, 12.959], [9.453, 1.258, 15.205], [0.83, 10.437, 10.969], [7.082, 5.476, 12.079], [5.76, 3.828, 11.834], [1.443, 5.422, 11.294], [1.402, 7.438, 16.417], [0.139, 9.992, 14.194], [8.774, 2.896, 13.726], [2.417, 5.698, 15.326]]}, "structure_after_r2SCAN": {"cell_angstrom": [10.5, 10.5, 29.0], "elements": "O Si O O Si O O O O O O O Si Si O O Si Si O O Si O O O O O O Si Si O Si Si O Si Si Si O Si O O O Si Si O O O O O Si Si O O Si Si O O O O O O Si O O O O Si O O O O Si O O O O Hf O O Hf O O O O O O O Hf O O O O O O Hf O O O O Hf O O O Hf Hf O O Hf Hf O O O O O O O O Hf O Hf O Hf Hf O Hf O Hf O Hf O Hf Hf O Hf O O Hf O Hf Hf O O Hf O Hf O O Rb O O Rb O Dy O O Dy O Dy O Dy Dy Dy O", "tags": "111010100010011100000100100111111011000101011111000100100001010010110010122222112211112221212122112212111122211111121222122221212111212122211211111111111111111111", "positions_angstrom": [[5.729, 4.434, 9.64], [2.559, 6.567, 10.946], [10.205, 4.077, 9.737], [10.174, 3.996, 5.155], [5.715, 4.733, 14.884], [6.128, 1.006, 5.632], [5.319, 1.552, 9.886], [4.032, 7.667, 8.256], [0.287, 7.834, 7.47], [8.171, 8.088, 7.82], [4.43, 9.771, 12.853], [9.475, 1.37, 5.546], [5.433, 10.312, 6.527], [4.174, 4.533, 9.343], [9.818, 8.781, 9.845], [0.284, 8.689, 12.172], [9.619, 8.668, 8.22], [2.504, 10.096, 6.788], [2.319, 4.42, 5.533], [2.261, 8.677, 5.986], [0.765, 8.012, 5.926], [6.999, 7.116, 9.889], [1.303, 0.606, 6.416], [10.314, 9.224, 5.315], [8.262, 7.946, 12.024], [5.412, 8.695, 6.209], [7.575, 3.194, 5.456], [3.512, 0.599, 13.173], [5.36, 9.272, 11.637], [3.556, 3.408, 10.376], [7.063, 6.935, 11.508], [7.844, 0.859, 11.373], [7.34, 2.195, 12.169], [4.936, 7.294, 6.952], [3.836, 1.825, 10.54], [10.495, 4.904, 11.118], [6.409, 2.52, 7.759], [6.594, 1.3, 8.82], [6.242, 6.45, 7.399], [3.705, 5.927, 10.016], [8.523, 5.543, 8.378], [9.701, 7.903, 11.306], [10.264, 0.127, 6.2], [7.901, 1.155, 9.738], [10.047, 4.079, 12.4], [3.019, 7.162, 12.308], [7.057, 3.827, 14.666], [5.749, 7.752, 12.087], [9.132, 2.937, 5.863], [0.816, 5.0, 5.787], [6.099, 10.469, 8.01], [2.132, 7.962, 10.071], [6.217, 2.586, 6.134], [9.75, 4.507, 8.252], [4.804, 4.177, 16.175], [9.269, 3.171, 7.467], [0.504, 5.069, 7.385], [4.152, 6.164, 6.075], [0.719, 6.55, 5.222], [4.477, 9.28, 10.266], [3.755, 4.588, 6.306], [2.542, 0.999, 10.212], [2.544, 9.824, 8.38], [3.454, 4.271, 7.87], [9.812, 6.37, 10.869], [7.463, 6.754, 8.392], [4.145, 1.748, 12.171], [9.362, 0.571, 11.903], [3.888, 0.28, 6.386], [4.923, 3.544, 5.807], [3.345, 8.694, 9.261], [9.679, 10.195, 7.662], [1.242, 0.9, 18.862], [2.587, 2.639, 21.624], [10.362, 2.631, 21.818], [3.992, 7.88, 22.114], [2.62, 0.882, 23.575], [7.871, 0.883, 23.575], [7.781, 2.4, 19.542], [3.744, 0.734, 19.94], [10.355, 6.127, 21.823], [7.865, 4.382, 23.589], [9.206, 10.188, 17.618], [3.714, 4.332, 20.008], [9.176, 0.94, 20.078], [10.323, 8.378, 15.162], [9.238, 4.378, 22.114], [2.616, 4.379, 23.584], [0.181, 0.876, 23.633], [2.196, 9.09, 17.628], [2.579, 6.125, 21.627], [8.76, 5.898, 17.793], [7.829, 6.125, 21.628], [7.793, 6.389, 19.436], [7.838, 2.641, 21.628], [10.362, 9.626, 21.815], [6.177, 2.944, 18.608], [9.089, 7.912, 20.021], [1.329, 2.63, 23.206], [7.868, 7.878, 23.579], [6.809, 8.415, 18.927], [5.427, 7.885, 23.644], [10.29, 1.249, 16.907], [8.395, 9.701, 19.357], [8.947, 2.605, 17.883], [6.768, 0.528, 19.426], [3.992, 4.382, 22.113], [6.58, 2.633, 23.211], [5.108, 9.63, 21.822], [5.9, 6.317, 15.112], [6.024, 5.812, 18.978], [0.964, 5.692, 17.542], [1.266, 7.621, 19.687], [8.77, 4.378, 19.914], [3.334, 5.748, 17.861], [0.177, 7.879, 23.639], [2.361, 4.442, 16.532], [5.431, 0.882, 23.636], [9.243, 7.876, 22.111], [5.424, 4.382, 23.642], [5.246, 9.714, 19.182], [3.997, 0.883, 22.11], [2.616, 7.878, 23.581], [6.575, 6.131, 23.214], [5.113, 2.634, 21.821], [4.924, 4.398, 18.272], [5.105, 6.133, 21.828], [2.052, 9.39, 19.55], [2.586, 9.629, 21.626], [2.158, 5.844, 19.486], [9.991, 4.373, 18.145], [4.761, 4.647, 13.542], [1.328, 9.626, 23.206], [4.792, 10.133, 17.355], [7.838, 9.629, 21.626], [2.426, 2.365, 19.489], [0.174, 4.377, 23.64], [9.248, 0.878, 22.108], [6.578, 9.63, 23.208], [3.868, 8.348, 19.885], [0.624, 3.278, 16.676], [1.324, 6.126, 23.21], [3.214, 2.958, 17.792], [3.153, 10.207, 16.183], [3.046, 8.581, 15.172], [3.813, 0.966, 14.705], [6.405, 1.544, 16.166], [6.714, 10.177, 11.535], [1.073, 4.089, 19.526], [7.761, 7.949, 15.982], [1.269, 0.409, 15.85], [4.018, 6.898, 14.082], [1.933, 0.309, 12.843], [9.381, 1.32, 15.057], [0.871, 10.397, 10.881], [7.144, 5.449, 12.027], [5.779, 3.825, 11.772], [1.537, 5.346, 11.145], [1.344, 7.527, 16.268], [0.098, 10.093, 14.063], [8.757, 2.98, 13.674], [2.369, 5.818, 15.156]]}, "notes_on_the_results": {"known_limit": "Where our DFT code holds a lanthanide's 4f shell in the core, it uses pslibrary's PAW files with an added f projector. That projector was set by agreement with VASP, so a repeat in VASP isn't wholly independent. "}, "run_times": ["melt and quench of 2 cells with the learned potential PET-MAD, 64 runs (162 atoms): 2,013 to 7,165 s each on 4 vCPUs (AMD EPYC, Intel Xeon).", "r²SCAN relaxation in our DFT code, 127 runs (162 atoms): 134 to 1,082 s each on 16 vCPUs (AMD EPYC, Intel Xeon).", "HSE06 single point in our DFT code, 4 runs (162 atoms): 441 to 840 s each on 16 vCPUs (AMD EPYC, Intel Xeon)."]}